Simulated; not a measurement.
{"formula": "Ca3YHf2As6", "space_group": "C2/m", "property": "plasma frequency and Fermi velocity", "method": {"name": "r²SCAN", "program": "The DFT code and BoltzTraP2 26.3.1", "known_error": "In our tests on 28 metals, its plasma frequencies missed the measured ones by 13% in the median and were mostly too high, most of all in the magnets Fe and FeSn, at 1.7 and 2.6 times the measured."}, "notes": ["BoltzTraP2 interpolated the bands from 222 irreducible k-points. The sums over the Fermi surface are at 300 K, without spin–orbit coupling. The plasma frequency is Drude's, unscreened. All electrons are taken to have one mean free path λ, which isn't calculated. Correlations that make electrons heavier are left out."], "structure": {"cell": {"a": 6.944, "b": 12.03, "c": 7.195, "beta": 108.83}, "sites": [["Ca", "2a", 0, 0, 0], ["Ca", "4g", 0, 0.3372, 0], ["Y", "2d", 0, 0.5, 0.5], ["Hf", "4h", 0, 0.1675, 0.5], ["As", "4i", 0.2281, 0, 0.7263], ["As", "8j", 0.2501, 0.1736, 0.2723]], "relaxed_in": "r²SCAN", "starting_structure": "a calculated one from the Alexandria database"}, "values": {"plasma_frequency_eV": 2.65, "rms_fermi_velocity_1e5_m_per_s": 5.36, "resistivity_times_mean_free_path_1e-16_ohm_m2": 39.4, "lowest_plasma_frequency_eV": 2.11, "highest_plasma_frequency_eV": 2.89, "resistivity_times_mean_free_path_along_best_axis_1e-16_ohm_m2": 32.9, "resistivity_times_mean_free_path_along_worst_axis_1e-16_ohm_m2": 65.1}, "ground_state": {"method": "r²SCAN", "program": "dft", "energy_above_hull_meV_per_atom": 27, "magnetic_order": "none"}, "notes_on_the_results": {"notes": ["The plasma frequency is 2.89 eV along a, 2.88 along b and 2.11 normal to the ab plane, with a root mean square of 2.65. On their own k-mesh, these sums have 0.22 states per eV and atom at the Fermi level.", "The resistivity times λ is 32.9 × 10⁻¹⁶ Ω m² along a, 32.9 along b and 65.1 normal to the ab plane, with a harmonic mean of 39.4."]}, "run_times": {"this_property": ["r²SCAN single point with band energies, 3 runs (12 atoms, 180 k-points): from 17 s (bands at 88 k-points) to 29 s (bands at 320 k-points) on 16 vCPUs (AMD EPYC), summing to 70 s.", "BoltzTraP2, band interpolation and Boltzmann transport, 2 runs (12 atoms): 5 s (4 bands, 222 irreducible k-points) and 6 s (3 bands, 88 irreducible k-points) on 4 vCPUs (AMD EPYC).", "Together these used 19 vCPU-minutes."]}}